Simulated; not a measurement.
{"formula": "BaHfSe2S", "space_group": "P4/mmm", "property": "spin–orbit splittings at the band edges", "method": {"name": "r²SCAN with spin–orbit coupling", "program": "dft", "known_error": "In our tests on 11 semiconductors with no atom heavier than tellurium, r²SCAN's split-off energies were typically 5% under the measured ones (in Carrier and Wei, arXiv:cond-mat/0403409), while its gaps are usually too narrow, and its spin splittings have had only one test against measurement (Sakano et al., arXiv:1205.3005)."}, "notes": ["The bands, and so the gap, were made self-consistent with spin–orbit coupling, with no atom moved.", "The crystal has an inversion, which with time reversal keeps every level twofold, so no band's spins are split.", "The remaining notes are on the crystal's structure and ground state.", "With spin–orbit coupling a gap in r²SCAN+rVV10 is usually too narrow, so it needn't be nearer the real one than the gap without."], "caution": "The crystal's structure or ground state is in some doubt; see the notes after the results.", "structure": {"cell": {"a": 5.226, "c": 4.934}, "sites": [["Ba", "1a", 0, 0, 0], ["Hf", "1d", 0.5, 0.5, 0.5], ["Se", "2e", 0, 0.5, 0.5], ["S", "1c", 0.5, 0.5, 0]], "relaxed_in": "r²SCAN+rVV10", "starting_structure": "a calculated one from the Alexandria database"}, "values": {"r²SCAN_gap_without_the_coupling_eV": 0.7, "r²SCAN_gap_with_the_coupling_eV": 0.56, "valence_top_at": "A", "conduction_bottom_at": "Γ", "valence_spin_splitting_meV": 0, "valence_spin_splitting_coefficient_α_eV_Å": 0, "conduction_split_off_energy_eV": 0.23, "conduction_spin_splitting_meV": 0, "conduction_spin_splitting_coefficient_α_eV_Å": 0}, "ground_state": {"method": "r²SCAN+rVV10", "program": "dft", "energy_above_hull_meV_per_atom": 73, "magnetic_order": "none"}, "notes_on_the_results": {"notes": ["Without the coupling, the valence edge at A has three levels within 15 meV. With it, the second pair of levels there lies 77 meV lower than the first, and the third 208 meV lower. The closest fit to one threefold level has a split-off energy of 169 meV. That doesn't count as a value, since the fit misses one of the levels by 34 meV.", "Without the coupling, the conduction edge at Γ has three levels within 89 meV. With it, the second pair of levels there lies 66 meV higher than the first, and the third 269 meV higher. That fits one threefold level which the crystal field has split, with a split-off energy of 226 meV, though the levels' orbitals weren't examined.", "The remaining notes are on the crystal's structure and ground state.", "At its size, the gap in r²SCAN+rVV10 is typically 20 to 40% too narrow, by our tests, and can be under half the real one."]}, "run_times": {"this_property": ["r²SCAN single point, 2 runs (5 atoms): 8 s (72 k-points) and 12 s (288 k-points) on 4 vCPUs (AMD EPYC).", "r²SCAN single point with band energies, 2 runs (5 atoms, 180 k-points): 12 s (bands at 20 k-points) and 19 s (bands at 106 k-points) on 4 vCPUs (AMD EPYC).", "r²SCAN+SOC single point with band energies (5 atoms, 108 k-points, with a search for the band edges over many further k-points): 12 s on 16 vCPUs (AMD EPYC).", "Together these used 6.6 vCPU-minutes."]}}